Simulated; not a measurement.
{"formula": "Rb2KUF6", "space_group": "P2_1/c", "property": "refractive index and optical absorption", "method": {"name": "r²SCAN+U by independent particles, moved to HSE06's gap, without excitons, local fields, phonons or spin–orbit coupling", "program": "dft", "known_error": "We have no test on magnets, and in our tests on 54 other crystals with direct gaps over 1.2 eV, it missed the refractive index measured below the gap by 3% on average."}, "notes": ["In a magnet one shift for all transitions is crude, and those within an ion's own shell, which colour many such crystals, are missing. With uranium, spin–orbit coupling could lower the edge by anything from almost nothing to about 1.2 eV, and no value from this spectrum is corrected for that. If p, d or f levels of uranium form a band edge, spin–orbit coupling mixes them, which can brighten a weak or forbidden transition, though not one that parity forbids. r²SCAN+U misplaces the f levels of uranium, so the transitions from or to them are unreliable.", "Spin–orbit coupling, which is left out, splits a partly filled f shell, and may change the gap and this spectrum markedly.", "The onsets share the error of HSE06's gap. We have no test on such magnets, and in our tests on four magnetic dioxides of actinides HSE06 missed the measured gap by 0.3 eV on average.", "The remaining notes are on the crystal's structure and ground state.", "The ground state's moments on uranium are the spins alone, without the orbital moments that spin–orbit coupling brings. The real moments on uranium, and their order, may be quite different, or they may vanish.", "In our tests on UO₂, CeO₂ and CeF₃, the gap in r²SCAN+U was about 1 to 3 eV too narrow (against the measured gaps in Chen and Kaltsoyannis, J. Phys. Chem. C 126, 11426, 2022; Lukens et al., Chemical Science, 2023; and Itoh et al., Journal of Luminescence, 2009).", "With spin–orbit coupling a gap in r²SCAN+U is usually too narrow, so it needn't be nearer the real one than the gap without.", "r²SCAN+U can choose the wrong magnetic order, or give one to a crystal that really has none."], "caution": "Some of these results are doubtful; see the notes after them.", "values": {"refractive_index_at_long_wavelengths": 1.47, "electronic_permittivity": 2.18, "refractive_index_at_589_nm": 1.49, "birefringence_at_long_wavelengths": 0.005, "birefringence_at_589_nm": 0.005, "abbe_number": null, "onset_of_direct_absorption_at_1_per_μm_eV": 3.5, "onset_above_band_gap_eV": 1.91, "onset_of_direct_absorption_at_10_per_μm_eV": 3.75, "direct_absorption_at_589_nm_per_μm": 0.0088, "efficiency_of_an_ideal_solar_cell_0.5_μm_thick_by_direct_absorption_percent": 1.0}, "structure": {"cell": {"a": 6.609, "b": 6.832, "c": 11.34, "beta": 124.38}, "sites": [["Rb", "4e", 0.2263, 0.0528, 0.7454], ["K", "2a", 0, 0, 0], ["U", "2d", 0.5, 0, 0.5], ["F", "4e", 0.1681, 0.1896, 0.4499], ["F", "4e", 0.2463, 0.7264, 0.4328], ["F", "4e", 0.3769, 0.0513, 0.2656]], "relaxed_in": "r²SCAN+U (U = 1 eV on uranium)", "starting_structure": "a calculated one from the Alexandria database"}, "ground_state": {"method": "r²SCAN+U", "program": "dft", "energy_above_hull_meV_per_atom": 37, "magnetic_order": "ferromagnetic", "kind_of_order_is_decided_in_this_method": false}, "notes_on_the_results": {"notes": ["Every transition is moved up by 0.71 eV, which makes the least direct gap 1.59 eV, as in HSE06. That is also its band gap.", "The transition across r²SCAN+U's least direct gap, at Γ, is forbidden or nearly so: its Kane energy 2|p|²/m is under 0.01 eV. No transition at that point up to 3.0 eV higher has a mean Kane energy of 1 eV.", "Direct absorption that is under 1 per μm, but can still matter in a thick piece, begins at the least direct gap of 1.59 eV.", "The polarisations' onsets lie close together: their spread, from where one reaches 1 per μm to where all do, is 0.04 eV.", "Up to 9 eV, the mean ε₂, smoothed by 0.1 eV, has a peak of 1.0 at 3.9 eV.", "Light of 589 nm lies above the direct gap, so the index there is the real part of a complex one, which we haven't tested and which can change fast with the wavelength. The mean index rises by 0.0182 from 656 to 486 nm, for an Abbe number of 27.2, which doesn't count, since the crystal absorbs at or near those wavelengths.", "Sunlight (AM1.5G) offers 25.7 mA/cm² above the band gap of 1.59 eV, of which a film 500 nm thick on a mirror, with no reflection at its front, absorbs 0.9. With only the radiative loss of a perfect absorber with that gap, a film's efficiency would be 1.0%.", "The remaining notes are on the crystal's structure and ground state.", "The magnetic order is undecided, since the lowest states are too close to rank with confidence.", "The gap depends on the order: in r²SCAN+U and on the same k-points, another state, with opposed spins and no net moment, has a gap that is 0.06 eV wider."]}, "run_times": {"this_property": ["HSE06 single point with band energies (20 atoms, 24 k-points, bands at 4 k-points, spin-polarised): 18 min on 16 vCPUs (Intel Xeon).", "HSE06 single point with band energies (20 atoms, 24 k-points, bands at 4 k-points, spin-polarised): 13 min on 32 vCPUs (Intel Xeon).", "PBEsol+U single point, 2 runs (20 atoms, 8 k-points, spin-polarised): 18 s to 3.7 min each on 4 vCPUs (Intel Xeon).", "PBEsol+U search for the lowest filling of the orbitals (20 atoms, 8 k-points, spin-polarised, light settings): 4.2 min on 4 vCPUs (Intel Xeon).", "r²SCAN+U single point with independent-particle optics, 2 runs (20 atoms, 96 k-points, spin-polarised): 2.4 min (1 k-point for the optics, 53 empty bands) and 19 min (105 empty bands, k·p interpolation between the k-points) on 16 vCPUs (Intel Xeon).", "Together these used 18 vCPU-hours."]}}